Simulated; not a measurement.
{"formula": "TaMoSe2S2", "space_group": "P-6m2", "property": "magnetic moments under pressure", "method": {"name": "r²SCAN+rVV10, from cells of slightly less and more volume with the shape and atoms relaxed, at 0 K", "program": "dft", "known_error": "In our tests of r²SCAN on three strongly magnetic metals, the net moment's fall with pressure was within 12% of the measured one in two of them, but three times too small in YFe₂, and in 29 crystals whose d ln m/d ln V was 1 or more, another meta-GGA found no magnetic order in half, and typically differed by a factor of two in the rest."}, "notes": ["Its molecules, chains or layers are only weakly bound to one another, so the modulus, and any slope per GPa, is rough.", "The values leave out spin–orbit coupling."], "caution": "Some of these results are doubtful; see the notes after them.", "values": {"log_moment_slope_with_log_volume": null, "hydrostatic_bulk_modulus_GPa": 39.8}, "structure": {"cell": {"a": 3.316, "c": 12.674}, "sites": [["Ta", "1a", 0, 0, 0], ["Mo", "1d", "1/3", "2/3", 0.5], ["Se", "2g", 0, 0, 0.3697], ["S", "2h", "1/3", "2/3", 0.123]], "relaxed_in": "r²SCAN+rVV10", "starting_structure": "a calculated one, made by putting other elements into a structure from the Materials Project or the Crystallography Open Database and relaxing it with the learned potential PET-OMat"}, "ground_state": {"method": "r²SCAN+rVV10", "program": "dft", "energy_above_hull_meV_per_atom": 0, "magnetic_order": "ferromagnetic", "kind_of_order_is_decided_in_this_method": false}, "notes_on_the_results": {"notes": ["With 2% less and more volume (steps of 0.02 in ln V), and the shape and atoms relaxed, in the same magnetic order, the pressure changes by +0.90 and −0.69 GPa, which is a bulk modulus of 39.8 GPa. Each 1% of volume changes a by 0.12% and c by 0.75%.", "The integral of the spin density's size, which is 0.10 μB per atom, changes by −2.53% when squeezed and by +7.07% when stretched. Those make no single slope, as where the spin state changes. The squeezed side alone gives a d ln m/d ln V of 1.27 and the stretched side 3.54, and neither counts as a result.", "The remaining notes are on the crystal's structure and ground state.", "The magnetic order is undecided, since the lowest states are too close to rank with confidence. DFT often gives a metal weak moments that the real one lacks, so this one's may not be real.", "Spin–orbit coupling takes the ground state's largest spin moment from 0.33 to 0.19 μB."]}, "run_times": {"this_property": ["r²SCAN+rVV10 relaxation in a fixed cell, 5 runs (6 atoms, 900 k-points, spin-polarised): from 21 s (1 step) to 43 s (4 steps) on 16 vCPUs (Intel Xeon), summing to 2.5 min."]}}